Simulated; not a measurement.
{"formula": "CaAl4O7", "space_group": "C2/c", "property": "Seebeck coefficient against doping and temperature", "of": {"carriers": "holes"}, "method": {"name": "Boltzmann equation at a constant relaxation time, on r²SCAN's bands with spin–orbit coupling", "program": "The DFT code and BoltzTraP2 26.3.1", "known_error": "In our only tests with gaps over 1 eV in r²SCAN, on three oxides and TiCoSb, whose gaps reach 2.2 eV, it fell short of all 14 measured coefficients, typically by a third."}, "notes": ["BoltzTraP2 interpolated the bands from 197 k-points that symmetry leaves distinct, and misses further points near the edges by about 1 meV.", "Each mass is that of one parabolic band with as many holes and the same conductivity or Seebeck coefficient.", "While one sign of carrier conducts, the coefficient depends on how the relaxation time changes with energy, and not on its length. The second set of values has scattering in proportion to the density of states, which in doped crystals missed measurements by more, nearly always falling short, and sometimes had the wrong sign.", "The highest power factor is sought among the dopings of 10¹⁷ to 10²¹ per cm³ that give the coefficient the carriers' own sign, and leave the Fermi level within 0.5 eV of the gap.", "Doping only moves the Fermi level in the static crystal's bands, which is crude at 10²¹ per cm³. Phonon drag and polarons are left out, and whether the crystal can be so doped or so heated isn't calculated.", "The remaining notes are on the crystal's structure and ground state.", "The gap in r²SCAN is typically 20 to 30% too narrow, by our tests."], "caution": "Some of these results are doubtful; see the notes after them.", "values": {"net_doping_per_cm3": [1e+18, 1e+19, 1e+20, 1e+21], "seebeck_coefficient_microvolt_per_K": {"300 K": [676, 478, 280, 77], "600 K": [716, 518, 319, 110], "900 K": [734, 535, 336, 127]}, "seebeck_coefficient_with_scattering_by_density_of_states_microvolt_per_K": {"300 K": [678, 481, 291, 110], "600 K": [745, 547, 348, 140], "900 K": [760, 562, 362, 150]}, "seebeck_coefficient_by_axis_microvolt_per_K": {"best conducting": {"300 K": [679, 481, 283, 78], "600 K": [718, 520, 320, 111], "900 K": [735, 536, 337, 127]}, "second": {"300 K": [606, 408, 208, 3], "600 K": [650, 452, 252, 54], "900 K": [693, 495, 298, 123]}, "third": {"300 K": [605, 407, 207, -4], "600 K": [644, 445, 245, 31], "900 K": [671, 474, 275, 78]}}, "conductivity_over_relaxation_time_1e18_per_ohm_m_s": {"300 K": [0.013, 0.13, 1.3, 12], "600 K": [0.013, 0.13, 1.2, 12], "900 K": [0.012, 0.12, 1.2, 11]}, "conductivity_over_relaxation_time_by_axis_1e18_per_ohm_m_s": {"best conducting": {"300 K": [0.039, 0.39, 3.9, 37], "600 K": [0.037, 0.37, 3.7, 35], "900 K": [0.035, 0.35, 3.5, 33]}, "second": {"300 K": [0.0012, 0.011, 0.1, 0.39], "600 K": [0.00061, 0.0061, 0.058, 0.32], "900 K": [0.00044, 0.0044, 0.043, 0.3]}, "third": {"300 K": [0.00057, 0.0057, 0.051, 0.19], "600 K": [0.0003, 0.0029, 0.028, 0.14], "900 K": [0.0002, 0.002, 0.019, 0.12]}}, "fermi_level_below_the_valence_band_top_eV": {"300 K": [-0.14, -0.08, -0.02, 0.08], "600 K": [-0.33, -0.21, -0.09, 0.07], "900 K": [-0.53, -0.35, -0.17, 0.06]}, "conductivity_mass_in_electron_masses": {"300 K": [2.1, 2.1, 2.1, 2.3], "600 K": [2.2, 2.3, 2.3, 2.4], "900 K": [2.4, 2.4, 2.4, 2.5]}, "seebeck_mass_in_electron_masses": {"300 K": [4.1, 4.1, 4.0, 2.7], "600 K": [2.8, 2.8, 2.7, 2.0], "900 K": [2.1, 2.1, 2.1, 1.6]}, "highest_power_factor_over_relaxation_time_1e10_W_per_m_K2_s": {"300 K": 13, "600 K": 19, "900 K": 21}, "doping_at_that_power_factor_per_cm3": {"300 K": 3e+20, "600 K": 4e+20, "900 K": 5e+20}, "seebeck_coefficient_at_that_power_factor_microvolt_per_K": {"300 K": 180, "600 K": 189, "900 K": 192}, "gap_of_these_bands_eV": 4.77}, "structure": {"cell": {"a": 12.856, "b": 8.875, "c": 5.449, "beta": 106.51}, "sites": [["Ca", "4e", 0, 0.1937, 0.25], ["Al", "8f", 0.1204, 0.4405, 0.7443], ["Al", "8f", 0.1632, 0.0861, 0.8038], ["O", "4e", 0, 0.468, 0.25], ["O", "8f", 0.1153, 0.0533, 0.0689], ["O", "8f", 0.1185, 0.2549, 0.6488], ["O", "8f", 0.1929, 0.4435, 0.0809]], "relaxed_in": "r²SCAN", "starting_structure": "a measured one from the Crystallography Open Database"}, "ground_state": {"method": "r²SCAN", "program": "dft", "energy_above_hull_meV_per_atom": 2, "magnetic_order": "none"}, "notes_on_the_results": {"notes": ["The bands have a gap of 4.77 eV, against a gap of 4.77 eV without spin–orbit coupling.", "Within 0.3 eV of their top, the valence bands have maxima at Γ (one valley).", "The values without an axis are for grains of all orientations side by side. In so low a symmetry the axes are the conductivity's principal ones, which are found anew at each doping and temperature. It can conduct under 5% as well along the second and along the third as it does at best, so the coefficient there is of little use."]}, "run_times": {"this_property": ["r²SCAN+SOC single point with band energies, 3 runs (24 atoms, 36 k-points): from 69 s (bands at 42 k-points) to 3.3 min (bands at 145 k-points) on 16 vCPUs (AMD EPYC), summing to 5.9 min.", "BoltzTraP2, band interpolation and Boltzmann transport (24 atoms, 10 bands, 197 irreducible k-points): 5 s on 4 vCPUs (AMD EPYC).", "BoltzTraP2, band interpolation and search for valleys (24 atoms, 10 bands, 197 irreducible k-points): 2 s on 4 vCPUs (AMD EPYC).", "Together these used 95 vCPU-minutes."]}}